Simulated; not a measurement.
{"formula": "GdOsIrSi2", "space_group": "I-4m2", "property": "Mössbauer parameters", "of": {"nucleus": "155Gd"}, "method": {"name": "r²SCAN", "program": "dft", "known_error": "In our tests its isomer shifts missed 17 measured ones by 0.02 mm/s on average, of a range of 0.7."}, "notes": ["The parameters are for atoms at rest. Velocities are for the γ ray of 86.5 keV. The coupling is eQVzz, for the ground level's tabulated quadrupole moment Q of +1270 mb (Stone, IAEA, INDC(NDS)-0833, 2021).", "The isomer shift is against a source in SmPd₃, from the density at the nucleus by a straight line that is fitted to the measured shifts of 17 sites. Thirteen of those sites are in closely related silicides, and none is in an oxide. In our tests on three metals, Vzz was 0.4 to 1.6 times the measured one.", "Spin–orbit coupling is left out, which can move the gradients at and beside Gd, Os and Ir. In our tests it moved some heavy elements' by next to nothing, and Bi's in Bi₂Se₃ by over half.", "The gradients are those of the magnetic state, whose order, uneven filling of the orbitals or slight distortion can give a site a gradient or an asymmetry that the structure's symmetry forbids.", "The remaining notes are on the crystal's structure and ground state.", "r²SCAN can choose the wrong magnetic order in a metal."], "values": {"sites": {"Gd": {"isomer_shift_mm_per_s": 0.51, "quadrupole_coupling_mm_per_s": -6.13, "Vzz_1e21_V_per_m2": -13.9, "asymmetry": 0.0, "Vzz_axis": "along c"}}}, "structure": {"cell": {"a": 4.136, "c": 9.777}, "sites": [["Gd", "2a", 0, 0, 0], ["Os", "2c", 0, 0.5, 0.25], ["Ir", "2d", 0, 0.5, 0.75], ["Si", "4e", 0, 0, 0.3723]], "relaxed_in": "r²SCAN", "starting_structure": "a calculated one from the Open Quantum Materials Database"}, "ground_state": {"method": "r²SCAN", "program": "dft", "energy_above_hull_meV_per_atom": 0, "magnetic_order": "antiferromagnetic"}, "notes_on_the_results": {"notes": ["No hyperfine field is given, since in our tests at Eu and Gd its contact part was 3 to 8 times the whole measured field."]}, "run_times": {"this_property": ["r²SCAN single point with electric field gradients, 2 runs (10 atoms, spin-polarised): 1.7 min (1,152 k-points) and 2.5 min (2,688 k-points) on 16 vCPUs (AMD EPYC)."]}}